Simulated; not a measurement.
{"formula": "LuRuGa2", "space_group": "P2_1/m", "property": "orbital make-up of the electronic states", "method": {"name": "r²SCAN, with Löwdin's projections of the states", "program": "our DFT code", "known_error": "In our tests on 61 crystals, our DFT code and VASP agreed within 0.05 eV on a centre and 1 point on a share nine times in ten, but another choice of orbitals often changes a share by 10 to 60% of itself, and typically moves a centre by 0.1 eV, or by 0.3 for an early metal's d and 0.7 for a metal's p."}, "notes": ["Our DFT code projects the states on free atoms' orbitals, made orthogonal by Löwdin's method, and our own script averages over energy, so counts and shares are approximate.", "A shell's centre is the mean energy of the middle 80% of its filled states, over all its element's atoms, and its marks are the means around their 10% and 90% points. Its count includes its share of the bonds, so a formally empty shell has one too.", "Energies are from the Fermi level, and states are counted down to −12 eV, or −17 for Lu 5d, Ga 4s and Ga 4p. A shell may have gaps between its marks, so its centre is a mean and needn't be a level. Weight in a distant band can pull a mark far out, and the centre too.", "Densities of states are of both spins, and are converged to about 5%, except beside narrow peaks and in dips. Those at the Fermi level are averaged over about 0.1 eV, so beside a steep edge they take in its tail.", "The rest of the states lies in shells that aren't named, such as most elements' outer s, or in no orbital, as between the atoms. Most metals' empty p shells aren't projected on, so their neighbours' counts and shares take in part of that weight.", "The d shell of Lu is wide enough to take in part of the neighbours' states, so its weight in the filled states and at the Fermi level can be too high.", "r²SCAN puts Lu's filled 4f levels too high, so their centre is too shallow.", "These states are calculated without spin–orbit coupling, which would split Lu 4f."], "structure": {"cell": {"a": 4.398, "b": 6.254, "c": 5.289, "beta": 108}, "sites": [["Lu", "2e", 0.0566, 0.25, 0.1511], ["Ru", "2e", 0.8652, 0.25, 0.6007], ["Ga", "4f", 0.4077, 0.0499, 0.7257]], "relaxed_in": "r²SCAN", "starting_structure": "a calculated one from the Open Quantum Materials Database"}, "values": {"filled_shells": {"Lu 5d": {"electrons_per_atom": 2.1, "centre_eV": -2.76, "lower_mark_eV": -7.1, "upper_mark_eV": -0.5}, "Lu 4f": {"electrons_per_atom": 14.0, "centre_eV": -4.72, "lower_mark_eV": -4.8, "upper_mark_eV": -4.7}, "Ru 4d": {"electrons_per_atom": 7.5, "centre_eV": -2.15, "lower_mark_eV": -4.2, "upper_mark_eV": -0.7}, "Ga 4s": {"electrons_per_atom": 1.0, "centre_eV": -6.92, "lower_mark_eV": -9.3, "upper_mark_eV": -2.8}, "Ga 4p": {"electrons_per_atom": 2.2, "centre_eV": -3.16, "lower_mark_eV": -7.3, "upper_mark_eV": -0.6}}, "states_at_the_fermi_level_per_eV_per_atom": 0.43, "mean_states_per_eV_per_atom_in_ranges_from_the_fermi_level": {"−1.5 to 0 eV": 0.68, "−0.3 to 0 eV": 0.56, "0 to 0.3 eV": 0.34, "0 to 1.5 eV": 0.42}, "shares_at_the_fermi_level_percent": {"Ru 4d": 40, "Ga 4p": 29, "Lu 5d": 21, "Ga 4s": 4, "the rest": 5}, "states_at_the_fermi_level_per_eV_per_atom_of_its_element": {"Lu 5d": 0.36, "Lu 4f": 0.004, "Ru 4d": 0.69, "Ga 4s": 0.032, "Ga 4p": 0.25}}, "ground_state": {"method": "r²SCAN", "program": "our DFT code", "energy_above_hull_meV_per_atom": 19, "magnetic_order": "none"}, "notes_on_the_results": {"notes": ["Within 1.5 eV of the Fermi level the density of states, per eV and atom and averaged over about 0.1 eV, is highest (1.09) at the lower end of that range. Within 1.5 eV of the Fermi level it is lowest (0.30) at the upper end of that range."]}, "run_times": {"this_property": ["Our DFT code, r²SCAN single point with density of states (8 atoms, 378 k-points, 2,288-point k-mesh for the density of states): 68 s on 16 vCPUs (Intel Xeon)."]}}